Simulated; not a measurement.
{"material": "amorphous Ca₀.₈Nb₀.₂O₁.₁₁N₀.₁₂ on 4H-SiC", "family": "amorphous insulators on GaN and silicon carbide", "design": {"channel": "4H-SiC", "host": "Ca", "guest": "Nb", "share": 0.2, "nitrogen": 0.1}, "what": "one cell of amorphous Ca₀.₈Nb₀.₂O₁.₁₁N₀.₁₂", "formula": "Ca40Nb10N6O56", "method": "Quenched from the melt with the learned potential PET-MAD, which also gave the vibrations, and relaxed with its cell in r²SCAN (our DFT code). The gap with vibrations is from one snapshot, so its difference from the gap at rest is noisy. A gap is at Γ. It passes over one filled level for every 20 anions, and up to as many empty ones that are spread over fewer than ten atoms. The optical permittivity is from r²SCAN in VASP.", "check_against_measurements": {"summary": "Barriers for holes were compared with 18 photoemission values from three groups, mostly of simple oxides on GaN. A change of insulator within one group's values was 0.63 eV off, against 1.03 eV for predicting no change, but among the metal oxides alone it was hardly better than predicting no change. Barriers for electrons failed the same check (1.6 eV off, no better than no change), and oxynitrides, the interface's own dipole and the other properties are unchecked.", "properties": {"barrier for holes": {"bar": "missed, with an error in a change of 0.63 eV, where 0.5 was allowed and predicting no change gives 1.03", "least_change_taken_as_resolved": "0.65 eV"}}, "failed": {"barrier for electrons": "an error in a change of 1.63 eV, against a bar of 0.50 and 1.60 for predicting no change"}}, "known_limit": "Against 12 measured cases on GaN and SiC, ten of this method's conduction edges were within about 0.8 eV, as often high as low. MgO's was about 3 eV too low, and that of an oxide of Al and Ti 1.5 eV too high. So a change in the barrier for electrons between insulators was no better than predicting none.", "caveats": ["By our own rule, a cell is partly crystallised if its cations' strongest Bragg peak is over half a perfect crystal's. Glassy ones have 0.15 to 0.4 of it, and some lie between.", "The hybrid's gaps of these glasses can miss those of real films by about 2 eV either way. Silica's is 9.9 eV against a measured 8.9 (Afanas'ev and Stesmans, 2000), and MgO's barriers on GaN are 2.3 eV for holes and 0.1 for electrons, against a measured 1.2 and 2.8 (Supardan and colleagues, 2019)."], "quench_ps": 14.1, "partly_crystallised": false, "gap_ev": {"r2scan": 3.225, "hse06": 4.066, "dielectric_dependent_pbe0": 5.077, "dielectric_dependent_pbe0_with_vibrations": 4.774}, "cations": {"Ca": {"anions_around": 5.15, "median_bond_angstrom": 2.334}, "Nb": {"anions_around": 5.0, "median_bond_angstrom": 1.953}}, "largest_force_left_ev_angstrom": 0.056, "structure_from_learned_potential": {"lattice_angstrom": [[12.226, 0.0, 0.0], [0.0, 12.226, 0.0], [0.0, 0.0, 12.226]], "sites_fractional": [["Nb", 0.7811, 0.9097, 0.0013], ["Ca", 0.6566, 0.1925, 0.9341], ["Ca", 0.959, 0.7101, 0.9665], ["Ca", 0.655, 0.8237, 0.5606], ["Ca", 0.1834, 0.2895, 0.1145], ["O", 0.3789, 0.3533, 0.1687], ["O", 0.316, 0.7911, 0.7097], ["O", 0.4903, 0.9237, 0.5895], ["Ca", 0.4881, 0.9295, 0.0093], ["N", 0.5464, 0.6119, 0.226], ["O", 0.9815, 0.6504, 0.605], ["Ca", 0.4016, 0.7363, 0.5556], ["Ca", 0.6888, 0.4054, 0.2735], ["O", 0.3217, 0.3422, 0.4562], ["O", 0.5816, 0.3875, 0.4197], ["O", 0.112, 0.7938, 0.5365], ["O", 0.2355, 0.5876, 0.3231], ["O", 0.1316, 0.5065, 0.7504], ["O", 0.3458, 0.5171, 0.8941], ["Ca", 0.5327, 0.57, 0.8008], ["Ca", 0.0642, 0.1016, 0.6389], ["Ca", 0.3133, 0.968, 0.6607], ["Ca", 0.7292, 0.7329, 0.7949], ["Ca", 0.1128, 0.6261, 0.4529], ["O", 0.5285, 0.1012, 0.0642], ["O", 0.2036, 0.0468, 0.5348], ["Ca", 0.0027, 0.1466, 0.2563], ["O", 0.0061, 0.2273, 0.092], ["Nb", 0.6409, 0.6681, 0.3327], ["Ca", 0.0894, 0.8986, 0.1167], ["O", 0.7594, 0.7036, 0.2246], ["Ca", 0.3804, 0.6895, 0.2837], ["O", 0.1103, 0.7775, 0.8461], ["O", 0.3022, 0.6321, 0.1242], ["O", 0.4945, 0.3068, 0.9546], ["O", 0.7034, 0.9371, 0.8416], ["Ca", 0.5769, 0.0355, 0.7156], ["N", 0.7405, 0.0207, 0.6166], ["Ca", 0.2988, 0.0382, 0.1967], ["O", 0.1718, 0.0182, 0.7695], ["Ca", 0.9458, 0.1242, 0.9618], ["O", 0.7417, 0.5571, 0.3821], ["Ca", 0.974, 0.4011, 0.0416], ["Ca", 0.441, 0.4854, 0.5002], ["Nb", 0.1472, 0.616, 0.1883], ["O", 0.1598, 0.2372, 0.2858], ["O", 0.9683, 0.193, 0.4926], ["N", 0.9859, 0.9294, 0.6737], ["Ca", 0.2843, 0.7434, 0.9831], ["Ca", 0.2731, 0.0511, 0.9248], ["O", 0.1077, 0.7209, 0.0704], ["O", 0.6148, 0.53, 0.9726], ["O", 0.0352, 0.6756, 0.2881], ["O", 0.5772, 0.7172, 0.6988], ["O", 0.1446, 0.3674, 0.9492], ["Ca", 0.6814, 0.0938, 0.1776], ["Nb", 0.9559, 0.8054, 0.575], ["O", 0.9163, 0.5368, 0.9108], ["O", 0.9114, 0.8937, 0.8784], ["O", 0.3036, 0.9169, 0.0557], ["O", 0.279, 0.585, 0.5619], ["O", 0.6399, 0.8323, 0.3701], ["N", 0.8507, 0.39, 0.5897], ["O", 0.8696, 0.3686, 0.338], ["Nb", 0.7618, 0.4843, 0.9384], ["Nb", 0.0622, 0.9194, 0.8255], ["O", 0.4803, 0.7483, 0.9567], ["Ca", 0.2557, 0.1695, 0.4192], ["Ca", 0.677, 0.4848, 0.5459], ["Ca", 0.7835, 0.2518, 0.7102], ["O", 0.0719, 0.431, 0.4755], ["O", 0.5208, 0.452, 0.6634], ["O", 0.6156, 0.2044, 0.7603], ["Nb", 0.227, 0.4336, 0.845], ["O", 0.316, 0.1696, 0.0627], ["O", 0.4276, 0.0014, 0.8311], ["Ca", 0.1757, 0.6857, 0.6875], ["Ca", 0.4687, 0.8241, 0.7897], ["Ca", 0.8125, 0.8689, 0.2739], ["Ca", 0.4724, 0.311, 0.7593], ["O", 0.8187, 0.0592, 0.2908], ["O", 0.8993, 0.8931, 0.0984], ["O", 0.2819, 0.3279, 0.7496], ["Nb", 0.4572, 0.2415, 0.0845], ["N", 0.9009, 0.1164, 0.7722], ["O", 0.7404, 0.5457, 0.7895], ["O", 0.776, 0.072, 0.0142], ["O", 0.5852, 0.266, 0.1856], ["O", 0.8064, 0.482, 0.0935], ["O", 0.6614, 0.8987, 0.0984], ["Ca", 0.9253, 0.5205, 0.7194], ["Ca", 0.6344, 0.6969, 0.0753], ["Ca", 0.4843, 0.9493, 0.407], ["Ca", 0.8461, 0.0503, 0.4653], ["O", 0.7741, 0.7501, 0.9698], ["O", 0.1324, 0.9969, 0.2606], ["O", 0.8156, 0.7956, 0.6535], ["O", 0.5425, 0.6469, 0.4645], ["N", 0.0938, 0.4777, 0.1664], ["O", 0.3477, 0.8333, 0.3928], ["Ca", 0.2181, 0.4184, 0.5914], ["Ca", 0.4377, 0.5166, 0.073], ["O", 0.9013, 0.8667, 0.4458], ["O", 0.7789, 0.3361, 0.9034], ["Ca", 0.4643, 0.2819, 0.3384], ["Ca", 0.1792, 0.9077, 0.4144], ["Ca", 0.8844, 0.5697, 0.2562], ["Ca", 0.198, 0.4068, 0.3284], ["Nb", 0.8312, 0.9828, 0.7345], ["Nb", 0.9377, 0.3467, 0.4727], ["O", 0.0867, 0.9981, 0.9604], ["O", 0.4086, 0.1025, 0.333]]}, "structure_after_r2scan": {"lattice_angstrom": [[11.839, 0.059, -0.066], [0.059, 12.439, 0.044], [-0.066, 0.044, 12.231]], "sites_fractional": [["Nb", 0.7826, 0.9159, 0.9932], ["Ca", 0.6733, 0.1785, 0.9136], ["Ca", 0.9542, 0.7184, 0.9699], ["Ca", 0.6416, 0.8095, 0.5538], ["Ca", 0.1881, 0.2922, 0.1076], ["O", 0.3846, 0.353, 0.1691], ["O", 0.3256, 0.7724, 0.7291], ["O", 0.4858, 0.9127, 0.593], ["Ca", 0.4856, 0.9459, 0.0116], ["N", 0.5523, 0.6063, 0.2252], ["O", 0.9427, 0.6722, 0.6758], ["Ca", 0.396, 0.7252, 0.5656], ["Ca", 0.686, 0.4147, 0.2668], ["O", 0.3247, 0.3351, 0.4588], ["O", 0.5843, 0.3891, 0.4177], ["O", 0.1039, 0.7687, 0.5521], ["O", 0.2555, 0.5717, 0.3205], ["O", 0.1219, 0.4953, 0.7482], ["O", 0.3266, 0.4919, 0.9061], ["Ca", 0.5379, 0.5686, 0.7925], ["Ca", 0.0657, 0.1075, 0.6385], ["Ca", 0.3049, 0.9471, 0.6692], ["Ca", 0.7668, 0.7085, 0.7753], ["Ca", 0.1336, 0.6196, 0.4489], ["O", 0.549, 0.115, 0.0448], ["O", 0.2011, 0.0326, 0.535], ["Ca", 0.0056, 0.1435, 0.262], ["O", 0.0052, 0.2316, 0.1069], ["Nb", 0.6451, 0.6686, 0.3295], ["Ca", 0.0949, 0.8995, 0.1133], ["O", 0.7651, 0.7049, 0.2233], ["Ca", 0.3868, 0.6928, 0.2875], ["O", 0.117, 0.7975, 0.855], ["O", 0.3119, 0.6424, 0.1238], ["O", 0.5091, 0.3226, 0.9571], ["O", 0.6923, 0.9739, 0.8389], ["Ca", 0.5608, 0.0472, 0.7044], ["N", 0.7376, 0.0532, 0.6098], ["Ca", 0.2819, 0.0608, 0.2036], ["O", 0.1692, 0.0264, 0.7704], ["Ca", 0.9545, 0.1575, 0.9538], ["O", 0.7492, 0.5628, 0.3877], ["Ca", 0.9637, 0.3982, 0.0568], ["Ca", 0.4379, 0.4865, 0.4854], ["Nb", 0.1586, 0.6119, 0.1845], ["O", 0.184, 0.2204, 0.2766], ["O", 0.9743, 0.195, 0.4808], ["N", 0.9862, 0.9386, 0.6665], ["Ca", 0.288, 0.759, 0.9822], ["Ca", 0.271, 0.0592, 0.9235], ["O", 0.1081, 0.7187, 0.0732], ["O", 0.6075, 0.5394, 0.973], ["O", 0.0492, 0.668, 0.2893], ["O", 0.5928, 0.7089, 0.7002], ["O", 0.1144, 0.3383, 0.9358], ["Ca", 0.6966, 0.1011, 0.1698], ["Nb", 0.9488, 0.8091, 0.5902], ["O", 0.9049, 0.5449, 0.9225], ["O", 0.9018, 0.891, 0.8652], ["O", 0.2949, 0.9318, 0.062], ["O", 0.276, 0.58, 0.5697], ["O", 0.63, 0.829, 0.3611], ["N", 0.8554, 0.3876, 0.5824], ["O", 0.8725, 0.3753, 0.3303], ["Nb", 0.7552, 0.4799, 0.9476], ["Nb", 0.055, 0.9321, 0.828], ["O", 0.4788, 0.7695, 0.9669], ["Ca", 0.2603, 0.1629, 0.432], ["Ca", 0.6773, 0.4846, 0.5458], ["Ca", 0.7733, 0.2331, 0.6673], ["O", 0.0794, 0.4309, 0.4673], ["O", 0.5114, 0.4584, 0.6544], ["O", 0.6076, 0.2127, 0.7475], ["Nb", 0.2099, 0.4135, 0.8463], ["O", 0.3265, 0.1756, 0.0557], ["O", 0.4207, 0.9968, 0.8275], ["Ca", 0.171, 0.6775, 0.707], ["Ca", 0.4921, 0.8258, 0.7948], ["Ca", 0.8134, 0.8694, 0.266], ["Ca", 0.4718, 0.3253, 0.7646], ["O", 0.8269, 0.0531, 0.2895], ["O", 0.9018, 0.8738, 0.0878], ["O", 0.2753, 0.3163, 0.7502], ["Nb", 0.4708, 0.2479, 0.0801], ["N", 0.9007, 0.1203, 0.7696], ["O", 0.7334, 0.5215, 0.7898], ["O", 0.7989, 0.0718, 0.0135], ["O", 0.5928, 0.2619, 0.1926], ["O", 0.7974, 0.4851, 0.1049], ["O", 0.6652, 0.9097, 0.0972], ["Ca", 0.9225, 0.5, 0.7331], ["Ca", 0.6309, 0.7056, 0.0696], ["Ca", 0.469, 0.9392, 0.4089], ["Ca", 0.8561, 0.0408, 0.4625], ["O", 0.758, 0.7633, 0.9493], ["O", 0.1192, 0.9898, 0.2653], ["O", 0.7956, 0.8338, 0.652], ["O", 0.5398, 0.6504, 0.4615], ["N", 0.1084, 0.4752, 0.1574], ["O", 0.3299, 0.8196, 0.4053], ["Ca", 0.2229, 0.4136, 0.593], ["Ca", 0.4368, 0.5134, 0.0754], ["O", 0.9047, 0.858, 0.4484], ["O", 0.7899, 0.3329, 0.9318], ["Ca", 0.4728, 0.2717, 0.3416], ["Ca", 0.1568, 0.8966, 0.4199], ["Ca", 0.8897, 0.5712, 0.2589], ["Ca", 0.2098, 0.3956, 0.3206], ["Nb", 0.8197, 0.9945, 0.7277], ["Nb", 0.9425, 0.3478, 0.4644], ["O", 0.0749, 0.0101, 0.9608], ["O", 0.4095, 0.0958, 0.3389]]}, "run_times": ["r²SCAN and HSE06 on the channel's crystal in our DFT code (8 atoms): 8 s on 16 vCPUs (Intel Xeon).", "melt, quench and vibrations of the glass with PET-MAD, 6 runs (112 atoms): 1,343 to 2,165 s each on 4 vCPUs (AMD EPYC, Intel Xeon).", "r²SCAN relaxation of the glass in our DFT code, 6 runs (112 atoms): 249 to 1,914 s each on 16 vCPUs (AMD EPYC, Intel Xeon).", "levels of the glass in our DFT code, once with HSE06 and twice with dielectric-dependent PBE0, 6 runs (112 atoms): 320 to 601 s each on 16 vCPUs (AMD EPYC, Intel Xeon).", "melt and quench of the insulator on the channel with PET-MAD, 10 runs (280 atoms): 1,275 to 2,240 s each on 16 vCPUs (AMD EPYC).", "r²SCAN relaxation of the stack in our DFT code, 10 runs (376 atoms): 302 to 714 s each on 16 vCPUs (AMD EPYC, Intel Xeon)."]}